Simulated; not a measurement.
{"material": "amorphous Zr₄₃Ti₂₄Sc₁₉Hf₁₄ oxide", "family": "amorphous high-κ oxides", "design": {"base": "Zr", "second": "Ti", "second_percent": 24, "third": "Hf", "third_percent": 14, "fourth": "Sc", "fourth_percent": 19, "nitrogen": 0}, "nominal_atomic_percent": {"Hf": 4.82, "O": 65.58, "Sc": 6.54, "Ti": 8.26, "Zr": 14.8}, "method": "One cell of this glass, which learned potentials quenched from the melt and DFT then relaxed. One cell's values scatter about the glass's. Springs kept the hot anions from pairing. So fast a quench leaves more disorder than a real glass has, and the composition may really crystallise or unmix. VASP then calculated the cells in r²SCAN+rVV10 at one k-point, without spin. A cell counts as relaxed if no force is over 0.15 eV/Å. A learned potential proposes how the ions follow a strain or a field, and directions in which it slides are pinned. That can leave one cell's modulus a fifth too high. The moduli are Voigt's averages, an upper bound. Neighbours are counted within 1.32 times the cation's usual distance to its three nearest anions, and their means are over the cations. The mean bond length averages each kind of bond's median. The formation energy is from the elements' crystals and molecules, whose runs had their own cutoff and k-meshes, with no correction. The electrons' responses are plain r²SCAN's. The spectrum is of independent electrons on a finer mesh, with the empty bands raised by HSE06's shift. Tauc's line is fitted where α is 30,000 to 200,000 per cm, and no gap is given where it ends well below the cells' lowest transitions. The index is at 633 nm, from ε∞ in a finite field, with that spectrum's dispersion.", "check_against_measurements": {"summary": "Against measurements on dense films and bulk glasses of oxides and oxynitrides, this method's mean error, and its root-mean-square error in a change, were: density 1% low and 5% (45 cases); Young's modulus 18% low and 21% (29 cases); index 1% high and 3% (34 cases); dielectric constant κ 3% low and 37% (76 cases); Tauc gap 13% low and 23% (31 cases, and 1 with no value). Over amorphous materials of all sorts, they were 1% high and 2% for 50 bond lengths, and 1% high and 13% for 53 coordination numbers. No formation energy or thermal conductivity was compared.", "properties": {"density": {"bar": "met", "least_change_taken_as_resolved": "12%"}, "Young's modulus": {"bar": "missed, with an error in a change of 21% (23% among films), against a bar of 11% and 64% for predicting no change", "least_change_taken_as_resolved": "26%"}, "refractive index": {"bar": "missed, with an error in a change of 4.1% among films, against a bar of 3.5% and 19% for predicting no change", "least_change_taken_as_resolved": "7%"}, "dielectric constant κ": {"bar": "missed, with an error in a change of 37% (45% among films), against a bar of 15% and 90% for predicting no change", "least_change_taken_as_resolved": "57%"}, "Tauc gap": {"bar": "missed, with an error in a change of 23%, against a bar of 9% and 39% for predicting no change", "least_change_taken_as_resolved": "26%"}, "mean bond length": {"bar": "missed, with an error in a change of 2.7% among films, against a bar of 2% and 22% for predicting no change", "least_change_taken_as_resolved": "4%"}, "mean coordination number": {"bar": "missed, with an error in a change of 13% (15% among films), against a bar of 10% and 69% for predicting no change", "least_change_taken_as_resolved": "17%"}}}, "known_limit": "In the comparison with measurements, five of nine films with much La or Zr had a calculated κ of 1.6 to 1.8 times the measured one, though two of LaLuO₃ had a third too little. So a rise in κ that comes from adding either may not be real.", "atoms_in_the_cell": {"Hf": 5, "O": 65, "Sc": 6, "Ti": 8, "Zr": 15}, "density_g_per_cm3": 5.656, "youngs_modulus_gpa": 140.012, "mean_coordination": 6.324, "mean_bond_length_angstrom": 2.086, "formation_energy_ev_per_atom": -3.613, "static_dielectric_constant": 28.252, "refractive_index": 2.242, "tauc_gap_ev": 4.261, "bulk_modulus_gpa": 144.619, "shear_modulus_gpa": 52.296, "electronic_dielectric_constant": 4.827, "hse06_gap_between_levels_at_gamma_ev": 4.18, "failures": [], "structure_from_the_learned_potential": {"cubic_cell_side_angstrom": 10.52, "positions_angstrom": {"Hf": [[4.158, 2.877, 5.098], [7.203, 1.688, 8.24], [0.277, 8.738, 9.397], [2.266, 6.24, 4.666], [0.471, 3.091, 5.225]], "O": [[4.083, 9.91, 6.966], [10.412, 2.802, 7.209], [3.383, 1.456, 8.59], [1.368, 8.36, 0.598], [5.903, 3.852, 4.256], [9.532, 9.026, 7.754], [8.436, 0.498, 9.476], [0.2, 9.729, 3.938], [8.967, 3.145, 0.298], [8.027, 4.541, 2.399], [4.582, 4.173, 6.665], [8.608, 8.875, 2.242], [5.685, 1.925, 6.887], [5.658, 5.022, 8.938], [2.627, 6.097, 6.647], [7.83, 3.562, 8.492], [8.064, 9.438, 4.582], [1.625, 1.529, 3.858], [6.716, 8.744, 6.752], [9.704, 1.412, 4.893], [4.823, 7.025, 7.777], [3.976, 2.623, 2.924], [2.3, 2.118, 1.082], [6.801, 1.137, 4.22], [1.094, 0.03, 6.505], [0.502, 4.968, 10.155], [4.178, 0.914, 4.952], [6.373, 2.822, 1.685], [3.95, 3.638, 0.073], [7.409, 6.165, 6.607], [2.362, 3.842, 8.57], [9.703, 6.652, 1.87], [8.429, 6.719, 4.119], [8.831, 3.928, 5.133], [4.056, 0.23, 0.264], [0.401, 0.34, 1.52], [7.958, 0.445, 6.828], [4.116, 7.807, 1.169], [8.982, 8.314, 10.134], [3.162, 9.755, 2.761], [5.36, 9.135, 4.417], [6.074, 10.441, 8.715], [2.886, 6.045, 10.089], [6.026, 10.167, 1.947], [0.539, 5.159, 5.067], [10.178, 5.556, 7.703], [6.288, 7.451, 2.785], [0.572, 2.462, 9.67], [5.896, 2.351, 9.733], [6.555, 7.958, 9.982], [0.053, 3.147, 2.951], [3.698, 8.676, 9.211], [10.103, 7.823, 5.431], [1.45, 7.747, 8.194], [5.291, 6.323, 5.149], [8.659, 1.212, 2.375], [8.42, 5.536, 10.451], [5.945, 5.717, 0.948], [1.134, 7.166, 3.209], [3.57, 6.161, 3.062], [1.725, 4.638, 1.682], [2.567, 4.061, 4.327], [2.664, 8.255, 5.204], [2.266, 2.492, 6.21], [1.052, 0.006, 9.468]], "Sc": [[5.484, 5.559, 3.052], [4.418, 3.283, 8.515], [2.204, 10.212, 0.929], [2.562, 10.251, 4.762], [9.73, 1.257, 0.232], [1.614, 5.744, 8.332]], "Ti": [[9.861, 7.901, 3.459], [2.155, 3.057, 2.737], [4.291, 10.348, 8.914], [5.652, 5.63, 6.932], [4.848, 8.929, 2.585], [2.051, 3.691, 10.419], [10.456, 0.903, 3.226], [7.549, 10.364, 2.991]], "Zr": [[1.491, 1.574, 7.877], [9.742, 3.941, 8.853], [5.925, 0.079, 5.891], [2.34, 6.784, 1.454], [6.814, 7.685, 4.982], [7.65, 3.004, 3.709], [4.643, 2.009, 1.069], [9.856, 4.681, 1.534], [3.181, 8.088, 7.166], [7.682, 9.138, 8.629], [9.306, 5.852, 5.836], [9.698, 9.943, 5.921], [4.855, 6.81, 9.9], [7.839, 7.239, 1.026], [6.944, 4.074, 0.109]]}}, "structure_relaxed_by_dft": {"cubic_cell_side_angstrom": 10.509, "positions_angstrom": {"Hf": [[4.144, 2.866, 5.091], [7.187, 1.68, 8.235], [0.279, 8.739, 9.385], [2.296, 6.229, 4.666], [0.479, 3.094, 5.22]], "O": [[4.098, 9.892, 6.957], [10.41, 2.802, 7.21], [3.389, 1.446, 8.565], [1.357, 8.352, 0.6], [5.896, 3.861, 4.266], [9.532, 9.017, 7.749], [8.444, 0.513, 9.461], [0.184, 9.711, 3.924], [8.941, 3.16, 0.311], [8.025, 4.578, 2.419], [4.568, 4.165, 6.655], [8.588, 8.868, 2.261], [5.672, 1.919, 6.891], [5.639, 5.007, 8.927], [2.646, 6.085, 6.651], [7.812, 3.557, 8.485], [8.008, 9.458, 4.605], [1.626, 1.524, 3.854], [6.705, 8.716, 6.748], [9.694, 1.411, 4.889], [4.826, 7.022, 7.769], [3.976, 2.619, 2.931], [2.308, 2.101, 1.089], [6.789, 1.153, 4.211], [1.099, 0.028, 6.493], [0.504, 4.957, 10.139], [4.183, 0.906, 4.94], [6.377, 2.851, 1.698], [3.942, 3.617, 0.069], [7.389, 6.146, 6.567], [2.354, 3.812, 8.558], [9.713, 6.663, 1.846], [8.432, 6.726, 4.103], [8.844, 3.93, 5.12], [4.056, 0.227, 0.258], [0.402, 0.353, 1.518], [7.955, 0.43, 6.832], [4.102, 7.809, 1.161], [8.975, 8.323, 10.136], [3.148, 9.746, 2.761], [5.343, 9.13, 4.399], [6.078, 10.423, 8.711], [2.883, 6.023, 10.074], [6.004, 10.188, 1.947], [0.566, 5.16, 5.101], [10.148, 5.549, 7.704], [6.276, 7.448, 2.782], [0.561, 2.447, 9.688], [5.888, 2.339, 9.737], [6.546, 7.947, 9.97], [0.066, 3.147, 2.948], [3.689, 8.66, 9.204], [10.093, 7.827, 5.426], [1.449, 7.72, 8.203], [5.251, 6.329, 5.14], [8.651, 1.218, 2.37], [8.413, 5.542, 10.432], [5.932, 5.718, 0.942], [1.145, 7.139, 3.219], [3.575, 6.139, 3.039], [1.722, 4.625, 1.675], [2.559, 4.055, 4.312], [2.665, 8.244, 5.197], [2.271, 2.483, 6.192], [1.115, 10.503, 9.443]], "Sc": [[5.489, 5.539, 3.024], [4.408, 3.269, 8.493], [2.202, 10.205, 0.916], [2.563, 10.247, 4.769], [9.675, 1.276, 0.273], [1.603, 5.725, 8.325]], "Ti": [[9.874, 7.89, 3.442], [2.15, 3.056, 2.729], [4.293, 10.33, 8.901], [5.635, 5.621, 6.917], [4.831, 8.921, 2.573], [2.05, 3.666, 10.411], [10.454, 0.905, 3.229], [7.53, 10.363, 2.991]], "Zr": [[1.489, 1.569, 7.885], [9.725, 3.926, 8.846], [5.928, 0.068, 5.875], [2.327, 6.77, 1.444], [6.798, 7.67, 4.967], [7.632, 3.016, 3.697], [4.661, 1.995, 1.084], [9.842, 4.688, 1.53], [3.173, 8.073, 7.163], [7.675, 9.122, 8.612], [9.302, 5.85, 5.829], [9.685, 9.928, 5.913], [4.844, 6.806, 9.886], [7.832, 7.245, 1.013], [6.923, 4.086, 0.086]]}}, "run_times": ["melt and quench on the learned potential PET-MAD-S 1.6 (with VASP's single points, to correct its pressure), 6 runs (96 to 102 atoms): 6,128 to 10,470 s each on 4 vCPUs (AMD EPYC).", "r²SCAN+rVV10 relaxation in VASP, 6 runs (96 to 102 atoms): 484 to 1,971 s each on 16 vCPUs (AMD EPYC).", "r²SCAN response to a field in VASP, 4 runs (96 to 102 atoms): 1,230 to 2,163 s each on 16 vCPUs (AMD EPYC, Intel Xeon).", "r²SCAN+rVV10 force constants in VASP, 4 runs (96 to 102 atoms): 636 to 807 s each on 16 vCPUs (AMD EPYC, Intel Xeon).", "r²SCAN+rVV10 elastic constants in VASP, 6 runs (96 to 102 atoms): 1,171 to 1,468 s each on 16 vCPUs (AMD EPYC, Intel Xeon).", "HSE06 levels in VASP, 4 runs (96 to 102 atoms): 226 to 401 s each on 16 vCPUs (AMD EPYC, Intel Xeon).", "r²SCAN optical spectrum in VASP, 4 runs (96 to 102 atoms): 835 to 1,731 s each on 16 vCPUs (AMD EPYC, Intel Xeon)."]}